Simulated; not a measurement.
{"material": "amorphous Hf₅₅Zr₄₅ oxide", "family": "amorphous high-κ oxides", "design": {"base": "Hf", "second": "Zr", "second_percent": 45, "third": null, "third_percent": 0, "fourth": null, "fourth_percent": 0, "nitrogen": 0}, "nominal_atomic_percent": {"Hf": 18.33, "O": 66.67, "Zr": 15.0}, "method": "One cell of this glass, which learned potentials quenched from the melt and DFT then relaxed. One cell's values scatter about the glass's. Springs kept the hot anions from pairing. So fast a quench leaves more disorder than a real glass has, and the composition may really crystallise or unmix. VASP then calculated the cells in r²SCAN+rVV10 at one k-point, without spin. A cell counts as relaxed if no force is over 0.15 eV/Å. A learned potential proposes how the ions follow a strain or a field, and directions in which it slides are pinned. That can leave one cell's modulus a fifth too high. The moduli are Voigt's averages, an upper bound. Neighbours are counted within 1.32 times the cation's usual distance to its three nearest anions, and their means are over the cations. The mean bond length averages each kind of bond's median. The formation energy is from the elements' crystals and molecules, whose runs had their own cutoff and k-meshes, with no correction. The electrons' responses are plain r²SCAN's. The spectrum is of independent electrons on a finer mesh, with the empty bands raised by HSE06's shift. Tauc's line is fitted where α is 30,000 to 200,000 per cm, and no gap is given where it ends well below the cells' lowest transitions. The index is at 633 nm, from ε∞ in a finite field, with that spectrum's dispersion.", "check_against_measurements": {"summary": "Against measurements on dense films and bulk glasses of oxides and oxynitrides, this method's mean error, and its root-mean-square error in a change, were: density 1% low and 5% (45 cases); Young's modulus 18% low and 21% (29 cases); index 1% high and 3% (34 cases); dielectric constant κ 3% low and 37% (76 cases); Tauc gap 13% low and 23% (31 cases, and 1 with no value). Over amorphous materials of all sorts, they were 1% high and 2% for 50 bond lengths, and 1% high and 13% for 53 coordination numbers. No formation energy or thermal conductivity was compared.", "properties": {"density": {"bar": "met", "least_change_taken_as_resolved": "12%"}, "Young's modulus": {"bar": "missed, with an error in a change of 21% (23% among films), against a bar of 11% and 64% for predicting no change", "least_change_taken_as_resolved": "26%"}, "refractive index": {"bar": "missed, with an error in a change of 4.1% among films, against a bar of 3.5% and 19% for predicting no change", "least_change_taken_as_resolved": "7%"}, "dielectric constant κ": {"bar": "missed, with an error in a change of 37% (45% among films), against a bar of 15% and 90% for predicting no change", "least_change_taken_as_resolved": "57%"}, "Tauc gap": {"bar": "missed, with an error in a change of 23%, against a bar of 9% and 39% for predicting no change", "least_change_taken_as_resolved": "26%"}, "mean bond length": {"bar": "missed, with an error in a change of 2.7% among films, against a bar of 2% and 22% for predicting no change", "least_change_taken_as_resolved": "4%"}, "mean coordination number": {"bar": "missed, with an error in a change of 13% (15% among films), against a bar of 10% and 69% for predicting no change", "least_change_taken_as_resolved": "17%"}}}, "known_limit": "In the comparison with measurements, five of nine films with much La or Zr had a calculated κ of 1.6 to 1.8 times the measured one, though two of LaLuO₃ had a third too little. So a rise in κ that comes from adding either may not be real.", "atoms_in_the_cell": {"Hf": 19, "O": 68, "Zr": 15}, "density_g_per_cm3": 7.718, "mean_coordination": 6.471, "mean_bond_length_angstrom": 2.12, "formation_energy_ev_per_atom": -3.713, "failures": ["It gave no elastic constants. They came out unstable, which this method's noise can cause."], "structure_from_the_learned_potential": {"cubic_cell_side_angstrom": 10.811, "positions_angstrom": {"Hf": [[0.89, 7.008, 7.397], [8.183, 0.653, 8.927], [0.731, 4.872, 1.055], [7.131, 9.19, 1.035], [5.376, 1.596, 10.465], [5.983, 8.718, 4.221], [0.83, 9.258, 5.24], [7.145, 5.926, 3.76], [3.007, 5.31, 9.394], [1.127, 3.833, 6.333], [2.277, 0.423, 8.298], [4.075, 9.554, 10.547], [10.321, 7.983, 2.424], [3.356, 1.57, 5.257], [8.37, 3.594, 0.751], [4.18, 8.008, 7.319], [10.224, 5.647, 4.265], [1.368, 7.994, 10.53], [0.039, 2.794, 9.192]], "O": [[5.537, 1.76, 5.732], [6.95, 4.715, 1.981], [6.17, 7.462, 7.58], [6.427, 4.3, 6.822], [1.246, 0.818, 2.218], [1.341, 8.803, 3.194], [10.207, 3.179, 7.238], [5.406, 8.117, 0.229], [4.998, 5.41, 9.87], [7.866, 7.444, 0.182], [8.94, 9.496, 2.318], [6.815, 2.304, 0.961], [0.055, 5.675, 6.192], [10.098, 0.837, 8.44], [6.531, 10.13, 2.757], [2.232, 8.102, 6.358], [0.996, 6.137, 2.699], [10.028, 10.489, 4.833], [3.156, 3.491, 5.911], [1.619, 5.058, 7.956], [9.433, 1.327, 2.195], [2.201, 6.119, 0.247], [1.128, 1.905, 5.238], [7.049, 1.944, 3.618], [8.423, 4.725, 4.811], [6.304, 1.493, 8.717], [4.255, 5.818, 7.449], [1.812, 3.721, 10.303], [4.077, 8.613, 3.384], [10.538, 7.651, 4.45], [9.294, 2.084, 4.696], [7.55, 9.842, 7.895], [4.959, 9.273, 5.939], [3.535, 1.312, 9.719], [8.389, 6.473, 8.073], [4.011, 1.823, 3.374], [1.58, 2.269, 7.921], [6.582, 7.519, 2.472], [4.49, 9.518, 8.547], [3.68, 0.248, 1.139], [2.497, 10.588, 4.652], [10.785, 7.381, 9.125], [9.042, 2.161, 10.251], [7.164, 10.212, 5.253], [7.511, 4.968, 10.195], [10.552, 6.804, 0.699], [2.957, 5.921, 4.585], [3.756, 0.611, 6.997], [2.1, 9.717, 9.676], [10.103, 4.504, 10.306], [7.7, 7.646, 5.024], [2.867, 8.501, 1.089], [4.405, 5.812, 1.953], [0.995, 10.565, 6.855], [0.814, 1.334, 10.48], [8.972, 6.472, 2.858], [10.23, 8.376, 6.794], [5.826, 4.154, 4.247], [1.618, 3.35, 2.076], [0.238, 9.265, 0.831], [0.564, 4.051, 4.375], [5.922, 10.546, 10.805], [5.483, 6.676, 4.783], [2.665, 7.294, 8.86], [8.529, 10.302, 10.611], [9.89, 3.934, 2.078], [4.347, 2.946, 0.873], [8.045, 1.441, 6.842]], "Zr": [[2.473, 1.996, 0.808], [3.011, 6.881, 2.851], [0.147, 2.358, 3.301], [5.889, 0.152, 6.858], [8.273, 0.229, 3.693], [4.456, 5.065, 5.538], [10.265, 1.143, 6.387], [5.975, 6.214, 0.768], [5.564, 2.912, 2.615], [10.207, 0.237, 0.713], [7.404, 2.909, 5.468], [2.793, 10.124, 2.738], [9.168, 6.388, 9.969], [8.198, 8.179, 6.861], [6.398, 5.598, 8.265]]}}, "structure_relaxed_by_dft": {"cubic_cell_side_angstrom": 10.796, "positions_angstrom": {"Hf": [[0.884, 7.0, 7.385], [8.176, 0.662, 8.901], [0.733, 4.867, 1.056], [7.123, 9.182, 1.029], [5.359, 1.589, 10.452], [5.966, 8.704, 4.215], [0.832, 9.252, 5.228], [7.132, 5.92, 3.754], [3.011, 5.297, 9.38], [1.135, 3.84, 6.32], [2.25, 0.43, 8.298], [4.077, 9.526, 10.522], [10.295, 7.976, 2.417], [3.357, 1.558, 5.254], [8.357, 3.584, 0.762], [4.167, 7.991, 7.296], [10.206, 5.646, 4.262], [1.373, 7.979, 10.512], [0.037, 2.801, 9.18]], "O": [[5.529, 1.739, 5.722], [6.953, 4.699, 1.978], [6.162, 7.451, 7.542], [6.416, 4.287, 6.811], [1.242, 0.815, 2.213], [1.342, 8.781, 3.185], [10.188, 3.191, 7.238], [5.403, 8.094, 0.221], [4.995, 5.392, 9.865], [7.862, 7.436, 0.194], [8.928, 9.5, 2.309], [6.799, 2.298, 0.955], [0.056, 5.667, 6.184], [10.099, 0.826, 8.431], [6.518, 10.117, 2.755], [2.229, 8.084, 6.343], [0.984, 6.134, 2.701], [10.026, 10.488, 4.812], [3.156, 3.479, 5.899], [1.619, 5.053, 7.946], [9.412, 1.342, 2.184], [2.194, 6.105, 0.241], [1.137, 1.905, 5.223], [7.038, 1.939, 3.611], [8.408, 4.721, 4.806], [6.284, 1.48, 8.707], [4.251, 5.803, 7.456], [1.808, 3.71, 10.281], [4.068, 8.603, 3.38], [10.511, 7.654, 4.44], [9.281, 2.088, 4.692], [7.528, 9.829, 7.898], [4.929, 9.267, 5.918], [3.525, 1.307, 9.701], [8.373, 6.479, 8.065], [4.007, 1.8, 3.363], [1.565, 2.274, 7.889], [6.568, 7.509, 2.471], [4.507, 9.497, 8.521], [3.684, 0.245, 1.121], [2.493, 10.57, 4.644], [10.77, 7.377, 9.115], [9.031, 2.161, 10.228], [7.176, 10.162, 5.263], [7.508, 4.958, 10.188], [10.54, 6.791, 0.701], [2.938, 5.905, 4.603], [3.735, 0.613, 7.001], [2.106, 9.695, 9.654], [10.089, 4.496, 10.301], [7.68, 7.618, 5.006], [2.868, 8.486, 1.084], [4.406, 5.806, 1.971], [0.991, 10.553, 6.84], [0.822, 1.322, 10.444], [8.952, 6.468, 2.852], [10.217, 8.364, 6.782], [5.818, 4.153, 4.24], [1.614, 3.35, 2.077], [0.242, 9.251, 0.822], [0.562, 4.05, 4.367], [5.914, 10.522, 10.786], [5.457, 6.671, 4.785], [2.673, 7.286, 8.85], [8.516, 10.29, 10.593], [9.876, 3.942, 2.084], [4.33, 2.947, 0.871], [8.045, 1.441, 6.844]], "Zr": [[2.467, 1.997, 0.804], [2.996, 6.874, 2.873], [0.147, 2.358, 3.305], [5.861, 0.132, 6.866], [8.26, 0.231, 3.694], [4.457, 5.046, 5.543], [10.263, 1.153, 6.382], [5.974, 6.198, 0.771], [5.554, 2.91, 2.609], [10.192, 0.238, 0.71], [7.396, 2.906, 5.467], [2.785, 10.118, 2.724], [9.163, 6.382, 9.959], [8.176, 8.189, 6.836], [6.404, 5.59, 8.255]]}}, "run_times": ["melt and quench on the learned potential PET-MAD-S 1.6, 6 runs (99 to 102 atoms): 3,356 to 3,917 s each on 4 vCPUs (Intel Xeon).", "r²SCAN+rVV10 relaxation in VASP, 6 runs (99 to 102 atoms): 248 to 521 s each on 16 vCPUs (AMD EPYC, Intel Xeon).", "r²SCAN response to a field in VASP, 4 runs (99 to 102 atoms): 916 to 1,158 s each on 16 vCPUs (Intel Xeon).", "r²SCAN+rVV10 force constants in VASP, 4 runs (99 to 102 atoms): 535 to 755 s each on 16 vCPUs (AMD EPYC, Intel Xeon).", "r²SCAN+rVV10 elastic constants in VASP, 5 runs (99 to 102 atoms): 975 to 1,605 s each on 16 vCPUs (AMD EPYC, Intel Xeon).", "HSE06 levels in VASP, 4 runs (99 to 102 atoms): 173 to 360 s each on 16 vCPUs (AMD EPYC, Intel Xeon).", "r²SCAN optical spectrum in VASP, 4 runs (99 to 102 atoms): 589 to 939 s each on 16 vCPUs (AMD EPYC, Intel Xeon).", "r²SCAN+rVV10 elastic constants in VASP, with no result: 1,509 s on 16 vCPUs (AMD EPYC)."]}